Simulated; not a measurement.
{"formula": "BaSrCuO3", "space_group": "Imm2", "property": "effective masses", "method": {"name": "r²SCAN without spin–orbit coupling or phonons, as the bare bands' conductivity masses, averaged over each edge's carriers at 300 K", "program": "The DFT code and BoltzTraP2 26.3.1", "known_error": "We have no test on magnets, whose masses depend strongly on the functional."}, "notes": ["A carrier's mass is the harmonic mean over directions.", "The distance to the next band is the least at one k-point, among the states within 0.1 eV of the edge.", "The moments are held in their order, which a real crystal may have lost at 300 K. Another order, even of nearly the same energy, can halve or double a heavy mass.", "Values are capped at 50 mₑ. A heavier mass is only rough, and the interpolation's noise can make it far too light.", "The remaining notes are on the crystal's structure and ground state.", "r²SCAN can choose the wrong magnetic order, or give one to a crystal that really has none."], "caution": "Some of these results are doubtful; see the notes after them.", "structure": {"cell": {"a": 3.665, "b": 4.026, "c": 12.861}, "sites": [["Ba", "2a", 0, 0, 0], ["Sr", "2a", 0, 0, 0.2922], ["Cu", "2a", 0, 0, 0.6478], ["O", "2a", 0, 0, 0.4951], ["O", "2a", 0, 0, 0.7965], ["O", "2b", 0, 0.5, 0.6537]], "relaxed_in": "r²SCAN", "starting_structure": "a calculated one, made by putting other elements into a structure from the Materials Project or the Crystallography Open Database and relaxing it with the learned potential PET-OMat"}, "values": {"electron_mass_mₑ": 1.6, "electron_masses_by_direction_mₑ": {"along b": 0.54, "along c": "over 50", "along a": "over 50"}, "electron_density_of_states_mass_mₑ": 11, "effective_density_of_conduction_states_at_300_K_per_cm3": 8.9e+20, "distance_to_the_next_conduction_band_of_its_spin_eV": 0.96, "hole_mass_mₑ": 0.75, "hole_masses_by_direction_mₑ": {"along b": 0.25, "along a": "over 50", "along c": "over 50"}, "hole_density_of_states_mass_mₑ": 7.5, "effective_density_of_valence_states_at_300_K_per_cm3": 5.2e+20, "distance_to_the_next_valence_band_of_its_spin_eV": 0.77}, "ground_state": {"method": "r²SCAN", "program": "dft", "energy_above_hull_meV_per_atom": 27, "magnetic_order": "antiferromagnetic"}, "notes_on_the_results": {"notes": ["Electrons: 0.54 mₑ along b, 60 along c and 500 along a, with a harmonic mean of 1.60. Their density-of-states mass, with all bands and valleys, is 10.8 mₑ. At the edge's own wavevector, the next band of its spin lies 1.56 eV higher. Among the states within 0.1 eV of the edge, that vertical distance falls to about 0.96 eV.", "Holes: 0.25 mₑ along b, 140 along a and 150 along c, with a harmonic mean of 0.75. Their density-of-states mass, with all bands and valleys, is 7.54 mₑ. At the edge's own wavevector, the next band of its spin lies 0.97 eV lower. Among the states within 0.1 eV of the edge, that vertical distance falls to about 0.77 eV.", "The gap of these bands, 1.10 eV, is well under HSE06's, 2.87, but HSE06 can overstate the gaps of such compounds, so either may be the nearer.", "The magnetic cell is twice as large as the crystal's primitive cell. That folds the bands, so the next band can be the same one, brought from another wavevector.", "The remaining notes are on the crystal's structure and ground state.", "Another structure of this formula, one from Alexandria in space group C2/m, lies 20 meV per atom below the crystal.", "Without a U, the gap in r²SCAN of a compound with moments on an open d shell can be several times too narrow."]}, "run_times": {"this_property": ["r²SCAN single point with band energies, 6 runs (12 atoms, 288 k-points, spin-polarised): from 19 s (bands at 1 k-point) to 62 s (bands at 320 k-points) on 16 vCPUs, summing to 4.5 min.", "BoltzTraP2, band interpolation and Boltzmann transport (12 atoms, 4 bands, 625 irreducible k-points): 7 s on 4 vCPUs (AMD EPYC).", "Together these used 72 vCPU-minutes."]}}